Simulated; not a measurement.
{"formula": "Ca2PtAu2", "space_group": "C2/m", "property": "optical response and colour of a metal", "method": {"name": "r²SCAN", "program": "dft", "known_error": "In our tests on 21 metals, its reflectance near 633 nm missed the measured one by 4 percentage points in the median, but by 19 to 28 in copper, TiN and AuAl₂, and in an earlier test by 38 in VN."}, "notes": ["The spectrum is that of independent particles, without local fields or spin–orbit coupling. The free electrons' damping isn't calculated, but taken as 0.1 eV. The transitions between bands are smeared by 0.1 eV, and their lifetimes, which would smooth peaks and dips, are left out.", "A reflectance is a flat surface's at normal incidence, and the colour is that of its mirror reflection in daylight. They and ε are means over polarisations. The film is free-standing and has that mean ε, and the sunlight is AM1.5G. The sphere is far smaller than the wavelength, and a value for a range is a mean over photon energy.", "r²SCAN puts the filled d bands of Au too high, so any transitions from them begin too low, in a true metal by some tenths of an eV.", "The lowest plasmon is taken as the first energy at which ε₁ rises through zero with an ε₂ under 2, or under 5 if that zero is sharp. The strongest peak of energy loss can lie far higher. Over 8 eV ε₁ often grazes zero, so the plasmon can be many eV wide, and another zero could have counted. Its energy hasn't been tested against measurement."], "values": {"unscreened_plasma_energy_of_free_electrons_eV": 3.72, "least_unscreened_plasma_energy_over_polarisations_eV": 3.17, "polarisation_of_plasmon_and_onset": "in the direction in which the crystal conducts best", "lowest_plasmon_eV": 8.27, "interband_onset_eV": null, "reflectance_percent": {"450 nm": 47, "550 nm": 46, "633 nm": 46, "650 nm": 46}, "permittivity_at_633_nm": {"ε1": 1.5, "ε2": 14}, "interband_ε2": {"0.5 eV": 33, "0.75 eV": 38, "1 eV": 24, "1.25 eV": 16, "1.5 eV": 12, "2 eV": 14, "3 eV": 9.6, "5 eV": 5.4}, "colour_CIELAB": {"L*": 73, "a*": 0, "b*": -1, "C*": 1}, "sunlight_absorbed_by_an_opaque_piece_percent": 48, "daylight_through_a_10_nm_film_percent": 33, "width_of_hyperbolic_range_eV": 0.0, "absorption_of_a_small_sphere_in_water_um2_per_um3": {"400 to 700 nm": 20, "700 to 1350 nm": 8.4}, "mean_interband_ε2_from_800_to_2500_nm": 25}, "structure": {"cell": {"a": 10.673, "b": 4.175, "c": 11.197, "beta": 113.24}, "sites": [["Ca", "4i", 0.0083, 0, 0.3396], ["Ca", "4i", 0.1917, 0, 0.1218], ["Pt", "4i", 0.298, 0, 0.6841], ["Au", "4i", 0.3589, 0, 0.4448], ["Au", "4i", 0.4631, 0, 0.1071]], "relaxed_in": "r²SCAN", "starting_structure": "a calculated one from the Alexandria database"}, "ground_state": {"method": "r²SCAN", "program": "dft", "energy_above_hull_meV_per_atom": 68, "magnetic_order": "none"}, "notes_on_the_results": {"notes": ["The free electrons' plasma energy is 3.72 eV (4.4 at 38° from c, 3.5 along b and 3.2 at 15° from a). The plasmon is given for light polarised in the direction in which the crystal conducts best. With the transitions between bands, the lowest plasmon lies at 8.27 eV, where that polarisation's ε₁ rises through zero and ε₂, with the free electrons' part, is 1.8.", "For light polarised in the direction in which the crystal conducts best, the ε₂ of the transitions between bands is already over 1 at 0.3 eV, the lowest energy that is looked at, so no onset is given. A clear window, in which it stays under 1 just above the plasmon, is looked for only where the plasmon lies under 5 eV.", "At 633 nm, by axis, ε is −3.2 + 16i at 56° from c, 2.4 + 12i along b and 5.2 + 13i at 32° from a. Depending on the polarisation, the reflectance runs from 42 to 54%, a contrast of 12 points.", "The absorption of a small sphere of it in water has no strong, clear peak between 0.5 and 5 eV, but rises to 79 μm² per μm³ by 5 eV. The sphere's plasmon needs ε₁ near −3.5 and a small ε₂.", "From 1.19 eV to 4.32 eV, ε₁ is negative for one polarisation and positive for another, and that is the widest of several such stretches. But to count as hyperbolic it has to be larger in size than ε₂ in both, and no such range is 0.05 eV wide. Within that stretch it comes nearest at 1.52 eV, where ε is −6.1 + 14i at 45° from a and 4.6 + 10i at 22° from c."]}, "run_times": {"this_property": ["r²SCAN single point with independent-particle optics (10 atoms, 288 k-points, 144-point k-mesh for the optics, 172 bands, k·p interpolation between the k-points): 31 s on 16 vCPUs (AMD EPYC)."]}}